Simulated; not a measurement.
{"formula": "Ba2CeNpO6", "space_group": "Fm-3m", "property": "magnetic ground state among collinear orders", "method": {"name": "r²SCAN+U (U = 1 eV on Ce and 1 eV on Np)", "program": "dft", "known_error": "Our tests don't give its error for the magnetic order of a compound of Np or Pu, and it can choose the wrong order, or give one to a crystal that really has none."}, "notes": ["The moments are spins alone, and a site's is that within a sphere whose radius is about 0.4 of its atom's shortest bond.", "The values with spin–orbit coupling rest on a further run, with no atom moved and the spins started along c. All the others leave it out. A small change in an actinide's spin doesn't show that the coupling matters little.", "The moments on neptunium are the spins alone, without the orbital moment, which opposes the spin and is usually as large or larger. The real moments on neptunium, and their order, may be quite different, or they may vanish.", "In our tests on UO₂, CeO₂ and CeF₃, the gap in r²SCAN+U was about 1 to 3 eV too narrow (against the measured gaps in Chen and Kaltsoyannis, J. Phys. Chem. C 126, 11426, 2022; Lukens et al., Chemical Science, 2023; and Itoh et al., Journal of Luminescence, 2009).", "With spin–orbit coupling a gap in r²SCAN+U is usually too narrow, so it needn't be nearer the real one than the gap without."], "caution": "Some of these results are doubtful; see the notes after them.", "structure": {"cell": {"a": 8.887}, "sites": [["Ba", "8c", 0.25, 0.25, 0.25], ["Ce", "4a", 0, 0, 0], ["Np", "4b", 0.5, 0.5, 0.5], ["O", "24e", 0.2507, 0, 0]], "relaxed_in": "r²SCAN+U (U = 1 eV on Ce and 1 eV on Np)", "starting_structure": "a guess, made by putting other elements into another crystal's structure, and relaxing or resizing it with learned potentials"}, "values": {"magnetic_order": "ferromagnetic", "kind_of_order_is_decided_in_this_method": false, "net_moment_μB_per_formula_unit": 3.0, "magnetisation_T": 0.2, "site_moments_μB": {"Np": 2.56}, "with_spin_orbit": {"sizes_of_spin_moments_μB": {"Np": 2.42}, "net_spin_moment_μB_per_formula_unit": 2.86}, "without_it_on_the_same_k_points": {"sizes_of_spin_moments_μB": {"Np": 2.56}, "net_spin_moment_μB_per_formula_unit": 3.0}, "list_of_orders": [{"order": "spins opposed in 2/3 of the Np–Np pairs at 6.28 Å", "energy_meV_per_magnetic_atom": -0.5}, {"order": "parallel spins", "energy_meV_per_magnetic_atom": 0}, {"order": "spins opposed in half of the Np–Np pairs at 6.28 Å", "energy_meV_per_magnetic_atom": 0.3}, {"order": "no moments", "energy_meV_per_magnetic_atom": 2059}]}, "ground_state": {"method": "r²SCAN+U", "program": "dft", "energy_above_hull_meV_per_atom": 45}, "notes_on_the_results": {"notes": ["By their coarse meshes of k-points, the list's energies can be several meV off.", "The lowest orders that were compared lie within 1 meV per magnetic atom of each other, so in this method the crystal would order only below about 10 K, if at all, unless other pairs of spins couple more strongly.", "The magnetic order is undecided, since the lowest states are too close to rank with confidence. One of them has opposed spins and no net moment, and the values are for another.", "This is the lowest state found from four collinear starts. The list's distances and energies, per Np, are from rougher runs with fewer k-points, on the structure relaxed from parallel spins. With the full k-points, and relaxed only where that promised a gain, the best other state lies within 0.1 meV per Np of it. The gap depends on the order: in r²SCAN+U and on the same k-points, another state, with opposed spins and no net moment, has a gap that is 0.10 eV wider. In the list, the state at +2059 is a metal.", "The electrons with a U may settle in several states, and this is the lowest that a search found in this cell. A run that starts from free atoms' orbitals, with high parallel spins, ends instead in a metal. That lies 89 meV per atom above the lowest state that a search of the orbitals finds, with both on a starting guess that a learned potential had relaxed and DFT hadn't."]}}